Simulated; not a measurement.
{"formula": "Mg2VNi9", "space_group": "P4/mmm", "property": "electric field gradients and quadrupole couplings", "method": {"name": "r²SCAN", "program": "our DFT code", "known_error": "In our tests on 74 crystals, none a known magnet or with a U, 83 quadrupole couplings lay typically 10% from the measured ones, but small ones can be far off, and in four salts with nearly degenerate d orbitals Fe's Mössbauer splittings were mostly 1.6 to 3 times too large."}, "notes": ["The gradients are for atoms at rest. Vzz is the tensor's principal value of largest size. A coupling is the size of eQVzz/h, for the isotope's tabulated quadrupole moment Q (Stone, IAEA, INDC(NDS)-0833, 2021). A site's number counts its element's sites in the structure's order.", "The gradient at Ni1, Ni2, Ni3 and Ni4 is less sure than the known error says. In our repeats of gradients over 0.3 × 10²¹ V/m² that passed our other checks, our DFT code's and VASP's sizes differed by over a quarter at 17 of 48 sites of Ni and 12 of 44 of Ir, against 4% of all others.", "The gradients are those of the magnetic state, whose order, uneven filling of the orbitals or slight distortion can give a site a gradient or an asymmetry that the structure's symmetry forbids. Where it makes a site's atoms differ, the largest is given. An NQR line leaves out the hyperfine field of that order, which would split it.", "The remaining notes are on the crystal's structure and ground state.", "r²SCAN can give a metal moments that are too large, or that the real one lacks, and can choose the wrong order."], "caution": "Some of these results are doubtful; see the notes after them.", "values": {"sites": {"Mg": {"Vzz_1e21_V_per_m2": 0.03}, "V": {"Vzz_1e21_V_per_m2": -0.19, "asymmetry": 0.0, "Vzz_axis": "along c", "isotope": "51V", "quadrupole_coupling_size_MHz": 0.239, "highest_NQR_line_MHz": 0.051}, "Ni1": {"Vzz_1e21_V_per_m2": -4.12, "asymmetry": 0.0, "isotope": "61Ni", "quadrupole_coupling_size_MHz": 16.1, "highest_NQR_line_MHz": 8.06}, "Ni2": {"Vzz_1e21_V_per_m2": 0.28, "asymmetry": 0.84, "isotope": "61Ni", "quadrupole_coupling_size_MHz": 1.1, "highest_NQR_line_MHz": 0.609}, "Ni3": {"Vzz_1e21_V_per_m2": 0.26, "asymmetry": 0.0, "isotope": "61Ni", "quadrupole_coupling_size_MHz": 1.02, "highest_NQR_line_MHz": 0.508}, "Ni4": {"Vzz_1e21_V_per_m2": -2.15, "asymmetry": 0.52, "isotope": "61Ni", "quadrupole_coupling_size_MHz": 8.41, "highest_NQR_line_MHz": 4.39}}}, "structure": {"cell": {"a": 3.57, "c": 10.73}, "sites": [["Mg", "2g", 0, 0, 0.3305], ["V", "1a", 0, 0, 0], ["Ni", "1c", 0.5, 0.5, 0], ["Ni", "2e", 0, 0.5, 0.5], ["Ni", "2h", 0.5, 0.5, 0.3297], ["Ni", "4i", 0, 0.5, 0.1568]], "relaxed_in": "r²SCAN", "starting_structure": "a calculated one, made by putting other elements into a structure from the Materials Project or the Crystallography Open Database and relaxing it with the learned potential PET-OMat"}, "ground_state": {"method": "r²SCAN", "program": "our DFT code", "energy_above_hull_meV_per_atom": 39, "magnetic_order": "ferromagnetic", "kind_of_order_is_decided_in_this_method": false}, "notes_on_the_results": {"notes": ["At V, a coarser mesh of k-points changes the gradient by 16%.", "By Löwdin's projections, V's d orbitals hold 3.98 electrons, and dxy + dx²−y² − (dxz + dyz)/2 − dz² is −0.01, with z along the axis of Vzz. These counts move charge from anions to cations, so they compare only between sites with like neighbours, and to about 0.03 electron. A positive imbalance makes Vzz more positive, but uneven p orbitals, which aren't counted, often outweigh it.", "At Mg, Ni1, Ni2, Ni3 and Ni4, a coarser mesh of k-points may change the gradient by up to a quarter, or by 0.04 × 10²¹ V/m² where it is small.", "At Mg the asymmetry comes out as 0.00, and 25Mg's coupling and highest NQR line as 0.138 and 0.041 MHz. Only Vzz is given as a value, and it shows only that the gradient is near zero, since in a metal so small a one may be mostly the k-mesh's noise.", "Where the asymmetry is near 1, Vzz's sign and axis say little.", "The remaining notes are on the crystal's structure and ground state.", "The magnetic order is undecided, since the lowest states are too close to rank with confidence."]}, "run_times": {"this_property": ["Our DFT code, r²SCAN single point with electric field gradients, 2 runs (12 atoms, spin-polarised): 38 s (600 k-points) and 64 s (1,296 k-points) on 16 vCPUs (AMD EPYC).", "Our DFT code, r²SCAN single point (12 atoms, 784 k-points, spin-polarised): 52 s on 16 vCPUs (AMD EPYC).", "Together these used 41 vCPU-minutes."]}}